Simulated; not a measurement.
{"formula": "Cs2Li2PaTe4", "space_group": "C2/m", "property": "electric field gradients and quadrupole couplings", "method": {"name": "r²SCAN+rVV10", "program": "dft", "known_error": "In our tests on 74 crystals, none a known magnet or with a U, 83 quadrupole couplings lay typically 10% from the measured ones, but small ones can be far off, and in four salts with nearly degenerate d orbitals Fe's Mössbauer splittings were mostly 1.6 to 3 times too large."}, "notes": ["The gradients are for atoms at rest. Vzz is the tensor's principal value of largest size. A coupling is the size of eQVzz/h, for the isotope's tabulated quadrupole moment Q (Stone, IAEA, INDC(NDS)-0833, 2021). A site's number counts its element's sites in the structure's order.", "Spin–orbit coupling is left out, which can move the gradients at and beside Pa and Te. In our tests it moved some heavy elements' by next to nothing, and Bi's in Bi₂Se₃ by over half.", "The gradients are those of the magnetic state, whose order, uneven filling of the orbitals or slight distortion can give a site a gradient or an asymmetry that the structure's symmetry forbids. Where it makes a site's atoms differ, the largest is given. An NQR line leaves out the hyperfine field of that order, which would split it.", "The remaining notes are on the crystal's structure and ground state.", "Few compounds of Pa have been made, so a missing competing phase is likelier than usual.", "A partly filled 5f shell has several states in r²SCAN, and a calculation can end in one that is up to 0.1 eV per atom above the lowest, with another gap and another ranking of the magnetic orders.", "With moments on an open 5f shell, the gap in r²SCAN+rVV10 was typically one to two thirds of HSE06's in our tests, both without spin–orbit coupling, which may narrow them.", "With spin–orbit coupling a gap in r²SCAN+rVV10 is usually too narrow, so it needn't be nearer the real one than the gap without.", "r²SCAN+rVV10 can choose the wrong magnetic order, or give one to a crystal that really has none."], "caution": "Some of these results are doubtful; see the notes after them.", "structure": {"cell": {"a": 16.82, "b": 4.624, "c": 8.732, "beta": 108.94}, "sites": [["Cs", "4i", 0.138, 0, 0.5644], ["Li", "4i", 0.3194, 0, 0.0144], ["Pa", "2a", 0, 0, 0], ["Te", "4i", 0.1924, 0, 0.1636], ["Te", "4i", 0.4841, 0, 0.2296]], "relaxed_in": "r²SCAN+rVV10", "starting_structure": "a calculated one from the Alexandria database"}, "values": {"sites": {"Cs": {"Vzz_1e21_V_per_m2": -4.49, "asymmetry": 0.07, "isotope": "133Cs", "quadrupole_coupling_size_MHz": 0.372, "highest_NQR_line_MHz": 0.08}, "Li": {"Vzz_1e21_V_per_m2": -0.035, "asymmetry": 0.54, "Vzz_axis": "along b", "isotope": "7Li", "quadrupole_coupling_size_MHz": 0.034, "highest_NQR_line_MHz": 0.018}, "Pa": {"Vzz_1e21_V_per_m2": null}, "Te1": {"Vzz_1e21_V_per_m2": 3.16, "asymmetry": 0.69}, "Te2": {"Vzz_1e21_V_per_m2": 2.99, "asymmetry": 0.79}}}, "ground_state": {"method": "r²SCAN+rVV10", "program": "dft", "energy_above_hull_meV_per_atom": 0, "magnetic_order": "antiferromagnetic"}, "notes_on_the_results": {"notes": ["In 10²¹ V/m², Vzz comes out as −9.89 (asymmetry 0.93) at Pa. That isn't given as a value, since the f shell may be partly filled, and this calculation can't be relied on for which of its orbitals are filled.", "Where the asymmetry is near 1, Vzz's sign and axis say little.", "The remaining notes are on the crystal's structure and ground state.", "The ground state's moments on protactinium are the spins alone, without the orbital moments that spin–orbit coupling brings. The real moments on protactinium, and their order, may be quite different, or they may vanish."]}, "run_times": {"this_property": ["r²SCAN+rVV10 single point with electric field gradients (18 atoms, 64 k-points, spin-polarised): 2.9 min on 16 vCPUs (Intel Xeon)."]}}